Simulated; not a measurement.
{"title": "Selective deposition: a molecule's loss from a full layer of SiMe₂(NMe₂)₂ [bis(dimethylamino)dimethylsilane] on amorphous Ta₂O₅ with 4.7 OH per nm², by H₂ [hydrogen]", "notation": "A star marks what is bound to the surface. Where an atom or a bond is called the face's, it may be the layer's.", "scope": "Only a few sorts of loss were searched, and “the by-product” is whatever leaves the layer. No other isomer of what leaves was searched.", "series": [{"series": "Selective deposition: a molecule's loss from a layer of SiMe₂(NMe₂)₂ [bis(dimethylamino)dimethylsilane] on each surface, by H₂ [hydrogen]", "what_changes": "the surface"}, {"series": "Selective deposition: a molecule's loss from a layer of each inhibitor on amorphous Ta₂O₅ with 4.7 OH per nm², by H₂ [hydrogen]", "what_changes": "the inhibitor"}, {"series": "Selective deposition: a molecule's loss from a layer of SiMe₂(NMe₂)₂ [bis(dimethylamino)dimethylsilane] on amorphous Ta₂O₅ with 4.7 OH per nm², by each co-reactant", "what_changes": "the co-reactant"}], "method": {"slab": "The slab was cut from a glass that the learned potential PET-MAD-S 1.6 quenched from the melt, and that r²SCAN+rVV10 relaxed to zero stress. Its lower part is held, and carries three split water molecules. That potential placed the water, and annealed the slab, and r²SCAN+rVV10 then chose among several forms. It carries a layer of SiC₄H₁₂N from SiMe₂(NMe₂)₂, held by Si–O bonds, in place of some of the face's H (SiMe₂(NMe₂)₂ + H* → SiC₄H₁₂N* + C₂H₇N), with 4 in the cell, or 3.1 per nm². Learned potentials proposed that packing, and it's full by our own criterion. For each sort of loss up to three molecules were tried, from the half that the potential finds better held (or the nearest pairs, for a disulfide), and the easiest is given. A weaker one may go sooner, and the last ones later. For this record DFT relaxed all but the 49 held atoms of the slab's 170 (Ta₂₄Si₄C₁₆H₅₆N₄O₆₆), in a periodic cell of 11.13 by 11.42 Å at 92° (1.27 nm²) that is 32.5 Å high.", "dft": "Plane-wave PAW DFT, with a cutoff of 540 eV (around which the plane waves fade out), the Γ point alone, Gaussian smearing of 0.01 eV and a dipole correction. Each gas is one molecule in a box, at the same cutoff. Structures were converged on r²SCAN+rVV10's own forces, to 0.03 eV/Å unless a doubt says otherwise, by our optimiser, in which a learned potential only chooses the next point. Each energy is then a single point with a search for lower electronic states, magnetic ones included. The values in HSE06-D3(BJ), optB88-vdW, rev-vdW-DF2 and ωB97M-V are such single points on r²SCAN+rVV10's structures, and not those methods' own minima or saddles.", "search_for_poses": "The bound state is the lowest unreacted one that the searches for reactions met, so only places near the reacting sites were tried.", "search_for_reactions": "The sorts of reaction were chosen by rule, from the molecule's groups and the face's sites. Each was searched with the potential PET-MAD (PET-MAD-S 1.6, learned from r²SCAN without spin), with D3(BJ) added, from many docked starts at a few sites of each kind, by climbing from half-made bonds and by driving them. DFT followed the likeliest paths of the likeliest sorts, going by their tops and by how firmly their products are held. A product is its own path's, where one was joined, and a lower one may lie at another site. A saddle has a negative curvature in DFT, and was followed down on both sides. No barrier was searched for between the gas, the bound state and a path's own start. A lower path, or another reaction altogether, may exist.", "warnings": "The optimiser's points go through the program's interface for dynamics, which can warn of a trajectory's energy whenever the search jumps to an unrelated structure. A real change of electronic state at a given structure shows against its single point, and is then listed as a doubt.", "states": "All of these are r²SCAN+rVV10's, unless a key names another method. An atom's number is its place in the cell, and a bonded neighbour is any atom within about 1.3 times the sum of the covalent radii, which at a saddle can be a mere contact. Energies count from the surface before the step, with any arriving gas far away. An imaginary wavenumber is from DFT's curvature along a direction that the optimiser's model gave, so its size is a lower limit. A slab's gap and edges are those of the whole thin slab at its k-points, surface states and underside included, so they aren't the material's own. Where a molecule has no bound empty level, its LUMO is a state of its box. The dipole is the whole cell's, and is positive where its positive end is on top. Positions are those of the molecule and the atoms that hold it, with the vacuum along +z."}, "known_errors": ["This method's transition states missed our check against measurements: r²SCAN+rVV10 put 18 of 19, mostly of small molecules on silicon and metals, lower against the gas than experiments do, and was off by 0.38 eV on average (76% of their mean size, or 3.7 decades in a rate at 250 °C), and rev-vdW-DF2 by 0.30 eV (59%). A second check judged r²SCAN+rVV10's mean errors by pass marks that we fixed beforehand. Its measurements are mostly of small molecules, and its desorptions mostly of weakly bound ones, near 200 K. The 55 free-energy barriers to desorption from metals were 22% off, mostly too high, which passes, but is no better than guessing one value for all (rev-vdW-DF2 was 30% off, mostly too low, and misses). Without Au and Ag r²SCAN+rVV10's error is 32%, which would miss. The 31 on bare oxides and graphite were 18% off, which passes (rev-vdW-DF2 was 29% off, and misses). The 20 prefactors of desorption were 1.5 decades off, mostly too high, which only just passes, but is no better than guessing one value for all. The 16 free-energy barriers to a first reaction on metals were 26% off, mostly too low, which misses (rev-vdW-DF2 was 26% off, mostly too low, and misses). The 14 free-energy barriers to a layer's decomposition on metals were 51% off, mostly too high, which misses, and is no better than guessing one value for all (rev-vdW-DF2 was 50% off, and misses). The worst was four times too high, in a perfect layer that left its fragments no free site, and 3 more layers gave no value. The 10 chances that a precursor reacts at a collision were 4.2 decades off, too high in 8, which misses, and is no better than guessing one value for all (rev-vdW-DF2 was 4.0 decades off, too high in 8, and misses). About half of those references are our estimates from the dose that saturates a face, whereas the calculation is for its best site. The 12 chances that H₂ or CH₄ reacts at a collision with a metal were 1.6 decades off, too high in 12, which passes (rev-vdW-DF2 was 1.0 decades off, too high in 10, and passes). The 43 full layers' densities were 27% off, which misses. On metals the outcome was right for 42 of 43 molecules that react on heating, and 18 of 27 that leave whole, which misses. Another 5 of its slowest cases hadn't ended. No rate was checked for a precursor of Mo, Ru or Hf, on a native oxide, or for any precursor on a layer.", "Outside the rates, energies are electronic ones, extrapolated to no smearing, with no zero-point, thermal or entropy terms and no spin–orbit coupling. They hold for this slab and coverage, and the slab's size wasn't varied for this case.", "The layer is one small, perfect patch, and its neighbours' rearranging adds noise to every energy. A molecule beside a gap, a step or an earlier loss may go much sooner. One that has made further bonds to the face or to its neighbours, which this layer leaves out, may go much later.", "These are calculated steps on ideal slabs, and no forecast of whether or where a film grows, even where the methods agree. A rule that we built on such steps called 22 of 50 published cases of selective deposition rightly (44%), where always saying “no selectivity” gets 25.", "The Ta₂O₅ slab isn't in its lowest form. The values here count from the slab as it was prepared, unless they say otherwise."], "doubts": ["This is one patch of 1.3 nm² of one glass, whose sites differ from each other and from other patches'.", "Some of these results are doubtful; see the notes after them."], "binding": {"value": {"quantity": "adsorption energy, which is negative where it binds. With its sign turned it's the barrier to desorption, if none lies in the way of adsorption", "eV": {"r²SCAN+rVV10": -0.03, "HSE06-D3(BJ)": -0.04, "optB88-vdW": -0.06, "rev-vdW-DF2": -0.04, "ωB97M-V": -0.04}, "agreement": "The slab's 5 methods with dispersion agree on the sign, and span 0.03 eV."}, "held_by": "no bond or hydrogen bond, going by distances", "shortest_distances_Å": {"its H to the face's H": 2.75}, "states": {"the surface alone": {"bonded_neighbours_Å": {"H132": "C128 1.10", "H170": "C164 1.10"}, "bader_charges_e": {"H132": -0.02, "H170": -0.02}, "gap_eV": {"r²SCAN+rVV10": 2.23, "HSE06-D3(BJ)": 3.22}, "band_edges_from_the_vacuum_eV": {"r²SCAN+rVV10": {"highest_filled": -4.62, "lowest_empty": -2.4}, "HSE06-D3(BJ)": {"highest_filled": -5.26, "lowest_empty": -2.04}}, "dipole_e_Å": 0.68}, "the free molecule": {"bonded_neighbours_Å": {"H171": "H172 0.74", "H172": "H171 0.74"}, "bader_charges_e": {"H171": 0.0, "H172": 0.0}, "homo_lumo_gap_eV": {"r²SCAN+rVV10": 10.91, "HSE06-D3(BJ)": 11.49}}, "the bound molecule": {"bonded_neighbours_Å": {"H132": "C128 1.09", "H170": "C164 1.10", "H171": "H172 0.74", "H172": "H171 0.74"}, "bader_charges_e": {"H132": 0.0, "H170": -0.01, "H171": 0.0, "H172": 0.0, "sum over the atoms from the gas": 0.0}, "gap_eV": {"r²SCAN+rVV10": 2.23, "HSE06-D3(BJ)": 3.22}, "dipole_e_Å": 0.68}}, "vibrations": {"method": "r²SCAN+rVV10, harmonic, with imaginary wavenumbers written as negative", "moving_atoms": "H2", "zero_point_energy_less_the_reactants_eV": 0.02, "wavenumbers_per_cm": [4415, 118, 113, 86, 44, -77]}, "positions_Å": "C128 5.22 11.21 21.58; H132 6.19 11.66 21.37; C164 9.71 14.66 20.40; H170 8.90 13.91 20.45; H171 8.03 13.29 22.98; H172 7.33 13.52 23.10"}, "reactions": [{"sort": "the group's replacement by the co-reactant", "equation": "C₄H₁₂NOSi* + H₂ → C₄H₁₃NOSi + H*", "reacting_bonds": {"where_the_path's_search_began": "at a Ta atom bonded to five O, for the first molecule that was tried", "bonds_to_form": ["H172–O79", "H171–Ta62"], "bonds_to_break": ["H171–H172"], "bonds_free_to_break_or_stay": ["O79–Ta62", "O79–Ta77"]}, "outcome": "One saddle was found on the path.", "doubts": ["Some of these results are doubtful; see the notes after them."], "values": [{"quantity": "barrier, from the bound molecule to the highest saddle", "eV": {"r²SCAN+rVV10": 1.69, "HSE06-D3(BJ)": 1.56, "optB88-vdW": 1.72, "rev-vdW-DF2": 1.66, "ωB97M-V": 1.73}, "agreement": "The slab's 5 methods with dispersion span 0.17 eV, or 10% of r²SCAN+rVV10's value."}, {"quantity": "energy of the highest saddle, from the reactants apart", "eV": {"r²SCAN+rVV10": 1.66, "HSE06-D3(BJ)": 1.51, "optB88-vdW": 1.67, "rev-vdW-DF2": 1.62, "ωB97M-V": 1.68}, "agreement": "The slab's 5 methods with dispersion agree on the sign, and span 0.17 eV, or 10% of r²SCAN+rVV10's value."}, {"quantity": "reaction energy with all the products on the surface, from the reactants apart", "eV": {"r²SCAN+rVV10": 1.33, "HSE06-D3(BJ)": 1.18, "optB88-vdW": 1.32, "rev-vdW-DF2": 1.29, "ωB97M-V": 1.33}, "agreement": "The slab's 5 methods with dispersion agree on the sign, and span 0.15 eV, or 11% of r²SCAN+rVV10's value."}, {"quantity": "reaction energy with the by-product in the gas, from the reactants apart", "eV": {"r²SCAN+rVV10": 2.24, "HSE06-D3(BJ)": 2.24, "optB88-vdW": 2.48, "rev-vdW-DF2": 2.02, "ωB97M-V": 2.42}, "agreement": "The slab's 5 methods with dispersion agree on the sign, and span 0.46 eV, or 21% of r²SCAN+rVV10's value."}, {"quantity": "desorption energy of the by-product, which includes the surface's relaxation afterwards, with no barrier searched for", "eV": {"r²SCAN+rVV10": 0.92, "HSE06-D3(BJ)": 1.06, "optB88-vdW": 1.16, "rev-vdW-DF2": 0.73, "ωB97M-V": 1.08}, "agreement": "The slab's 5 methods with dispersion agree on the sign, and span 0.43 eV, or 47% of r²SCAN+rVV10's value."}], "states": [{"state": "the path's start", "is": "a minimum", "energy_eV": 0.11, "lengths_Å": {"H172–O79": 2.85, "H171–Ta62": 4.29, "H171–H172": 0.74, "O79–Ta62": 2.1, "O79–Ta77": 2.26}}, {"state": "the saddle", "is": "a saddle", "energy_eV": 1.66, "lengths_Å": {"H172–O79": 0.98, "H171–Ta62": 2.4, "H171–H172": 1.44, "O79–Ta62": 2.33, "O79–Ta77": 3.49}, "angles_deg": {"H171–H172–O79": 128, "Ta62–O79–H172": 94, "Ta77–O79–H172": 35, "H172–H171–Ta62": 81, "O79–Ta62–H171": 55}, "imaginary_wavenumber_per_cm": 156, "bonded_neighbours_Å": {"Ta62": "O67 1.85, O52 1.85, O71 1.92, O47 1.95, O79 2.33", "Ta77": "H171 1.90, O84 1.90, O94 1.90, O69 1.92, O68 2.03, O67 2.03", "O79": "H172 0.98, Si135 1.69, Ta62 2.33", "H171": "Ta77 1.90", "H172": "O79 0.98"}, "bader_charges_e": {"Ta62": 2.96, "Ta77": 2.97, "O79": -1.45, "H171": -0.53, "H172": 0.59}, "gap_eV": {"r²SCAN+rVV10": 2.6, "HSE06-D3(BJ)": 3.6}, "dipole_e_Å": 0.75}, {"state": "the path's end", "is": "a minimum", "energy_eV": 1.33, "lengths_Å": {"H172–O79": 0.97, "H171–Ta62": 1.91, "H171–H172": 2.44, "O79–Ta62": 2.52, "O79–Ta77": 3.38}, "bonded_neighbours_Å": {"Ta62": "O52 1.86, O67 1.88, O71 1.94, O47 1.96, O79 2.52, H171 1.91", "Ta77": "O69 1.89, O84 1.89, O94 1.92, O67 2.00, O68 2.07, H171 1.98", "O79": "H172 0.97, Si135 1.68, Ta62 2.52", "H171": "Ta62 1.91, Ta77 1.98", "H172": "O79 0.97"}, "bader_charges_e": {"Ta62": 2.91, "Ta77": 2.97, "O79": -1.45, "H171": -0.48, "H172": 0.62}, "gap_eV": {"r²SCAN+rVV10": 2.61, "HSE06-D3(BJ)": 3.59}, "dipole_e_Å": 0.72, "other_bonds_since_the_reactants": "Ta77–H171 formed"}, {"state": "the surface after the step", "is": "a minimum", "lengths_Å": {"H171–Ta62": 1.95}, "bonded_neighbours_Å": {"Ta62": "O52 1.84, O67 1.87, O47 1.93, O71 1.93, H171 1.95", "Ta77": "O69 1.88, O94 1.91, O84 1.92, O68 2.00, O67 2.00, H171 2.07", "H171": "Ta62 1.95, Ta77 2.07"}, "bader_charges_e": {"Ta62": 2.89, "Ta77": 3.0, "H171": -0.55}, "gap_eV": {"r²SCAN+rVV10": 2.39, "HSE06-D3(BJ)": 3.4}, "band_edges_from_the_vacuum_eV": {"r²SCAN+rVV10": {"highest_filled": -4.9, "lowest_empty": -2.52}, "HSE06-D3(BJ)": {"highest_filled": -5.57, "lowest_empty": -2.17}}, "dipole_e_Å": 0.62, "other_bonds_since_the_reactants": "Ta77–H171 formed"}, {"state": "the leaving gas", "is": "a molecule of SiC₄H₁₃NO", "lengths_Å": {"H172–O79": 0.96}, "bonded_neighbours_Å": {"O79": "H172 0.96, Si135 1.65", "H172": "O79 0.96"}, "bader_charges_e": {"O79": -1.43, "H172": 0.58}, "homo_lumo_gap_eV": {"r²SCAN+rVV10": 4.88, "HSE06-D3(BJ)": 5.26}}], "positions_Å": {"the saddle": "O47 7.71 9.34 12.58; O52 9.64 11.05 13.57; Ta62 8.21 10.13 14.30; O67 6.72 11.23 14.41; O68 6.84 13.21 16.21; O69 4.17 12.13 15.50; O71 8.67 8.42 15.04; Ta77 5.82 11.46 16.22; O79 9.29 11.20 16.06; O84 5.16 9.68 16.13; O94 5.59 11.63 18.10; Si135 10.73 11.15 16.96; C136 11.50 9.57 16.41; H137 10.87 8.75 16.74; H138 11.59 9.51 15.32; H139 12.50 9.41 16.81; C140 11.65 12.74 16.72; H141 12.74 12.60 16.73; H142 11.41 13.46 17.51; H143 11.37 13.19 15.77; C144 10.88 11.64 19.73; N145 10.19 11.05 18.60; C146 9.43 9.88 18.99; H147 11.56 10.91 20.22; H148 11.47 12.50 19.43; H149 10.16 11.96 20.50; H150 10.08 9.09 19.41; H151 8.90 9.46 18.13; H152 8.68 10.13 19.74; H171 7.33 10.35 16.52; H172 8.50 11.17 16.65", "the surface after the step": "O47 7.71 9.40 12.47; O52 9.71 11.11 13.72; Ta62 8.19 10.18 14.16; O67 6.74 11.35 14.16; O68 6.97 13.31 16.13; O69 4.35 12.20 15.47; O71 8.68 8.49 14.96; Ta77 6.03 11.55 16.02; O84 5.46 9.72 15.94; O94 5.94 11.56 17.93; H171 7.89 10.64 16.03"}, "notes_on_the_results": {"doubts": ["Its top has no imaginary vibration among the atoms that were moved, so it's very flat, or needs more of the face to move."]}}, {"sort": "the group's removal with the co-reactant", "equation": "C₄H₁₂NSi* + H₂ → C₄H₁₃NSi + H*", "outcome": "DFT joined no sound path from the reactants to the product. Nor did it find a saddle near the proposed top.", "doubts": ["Some of these results are doubtful; see the notes after them."], "values": [{"quantity": "barrier, from the bound molecule to the constrained top", "eV": {"r²SCAN+rVV10": 2.46, "HSE06-D3(BJ)": 2.45, "optB88-vdW": 2.56, "rev-vdW-DF2": 2.46, "ωB97M-V": 2.6}, "agreement": "The slab's 5 methods with dispersion span 0.15 eV, or 6% of r²SCAN+rVV10's value."}, {"quantity": "energy of the constrained top, from the reactants apart", "eV": {"r²SCAN+rVV10": 2.43, "HSE06-D3(BJ)": 2.41, "optB88-vdW": 2.51, "rev-vdW-DF2": 2.42, "ωB97M-V": 2.56}, "agreement": "The slab's 5 methods with dispersion agree on the sign, and span 0.15 eV, or 6% of r²SCAN+rVV10's value."}, {"quantity": "reaction energy with the by-product in the gas, from the reactants apart", "eV": {"r²SCAN+rVV10": 1.45, "HSE06-D3(BJ)": 1.55, "optB88-vdW": 1.71, "rev-vdW-DF2": 1.33, "ωB97M-V": 1.61}, "agreement": "The slab's 5 methods with dispersion agree on the sign, and span 0.38 eV, or 26% of r²SCAN+rVV10's value."}], "states": [{"state": "the constrained top", "lengths_Å": {"Si99–H171": 1.93, "H172–O97": 1.07, "H171–H172": 1.27, "Si99–O97": 1.72}, "bonded_neighbours_Å": {"O97": "H172 1.07, Si99 1.72, Ta83 2.08", "Si99": "O97 1.72, N109 1.81, C104 1.88, C100 1.89", "H171": "none", "H172": "O97 1.07"}, "bader_charges_e": {"O97": -1.44, "Si99": 3.04, "H171": -0.57, "H172": 0.54}, "gap_eV": {"r²SCAN+rVV10": 1.97, "HSE06-D3(BJ)": 2.95}, "dipole_e_Å": 0.42}, {"state": "the surface after the step", "is": "a minimum", "lengths_Å": {"H172–O79": 0.96}, "bonded_neighbours_Å": {"O79": "H172 0.96, Ta62 2.08, Ta77 2.20", "H172": "O79 0.96"}, "bader_charges_e": {"O79": -1.25, "H172": 0.6}, "gap_eV": {"r²SCAN+rVV10": 2.49, "HSE06-D3(BJ)": 3.51}, "band_edges_from_the_vacuum_eV": {"r²SCAN+rVV10": {"highest_filled": -4.95, "lowest_empty": -2.46}, "HSE06-D3(BJ)": {"highest_filled": -5.62, "lowest_empty": -2.12}}, "dipole_e_Å": 0.64}], "notes_on_the_results": {"doubts": ["Its top is no saddle, but a structure on the way that stands in for one, so it's rough."]}}], "rates": {"about": "Rates are by transition-state theory, from each named method's energies on r²SCAN+rVV10's structures, with a value for each temperature. The spread is the range of the methods' logarithms. rev-vdW-DF2 and optB88-vdW are close kin, so their agreement shows little. Gases are ideal, with their translation, rigid rotation, symmetry number and spin. Calculated vibrations are r²SCAN+rVV10's harmonic ones, of the whole molecule and of the surface's light atoms that it engages. A small imaginary one counts as real, and any under 50 cm⁻¹ is raised to that. Estimated vibrations come from a rule of ours, which turns a gas's rigid motions into soft vibrations and is fitted to calculated ones, so their prefactors are only typical ones. On 919 calculated states, most of them outside that fit, it misses the free energy's thermal part by 12% on average (about 13-fold in a rate at 280 °C), and by far more with bulky ligands, so it's shifted to match a like calculated state where there is one. Every site is taken to cover 0.2 nm², to match the calculated one, to ignore its neighbours and to trap each molecule that strikes it while it's empty. Desorption follows from that by detailed balance. “At once” marks a constant over kT/h, about 10¹³ s⁻¹, where this theory fails and no spread is given. A reaction's rate is how fast an unreacted site is converted for good, if that were its only reaction. A layer's group that leaves as a molecule counts as lost only once it's in the gas. The rate includes the wait for a molecule, so it can't exceed the collisions, and methods that all reach that limit may still differ on the barrier. Tunnelling, other conformers and a weakly bound molecule's free gliding are left out, so the spread isn't the whole error. These are single steps on an ideal face, and not rates of growth. An estimate of a top's vibrations is raised by 0.15 eV at 500 K, which is the median excess of the calculated ones in like losses. Where a top has no imaginary vibration, its softest one is taken as the reaction's.", "celsius": [150, 250, 350, 450], "gas_pressure_Pa": 10, "log10_collisions_with_a_site_per_second": [5.3, 5.2, 5.2, 5.1], "the_whole_molecule": {"vibrations": "calculated", "entropy_of_adsorption_J_per_mol_K_at_250_C_and_1_bar": -45, "desorption": {"log10_prefactor_per_second_at_250_C": 11.3, "log10_rate_constant_per_second": {"r²SCAN+rVV10": [12.0, 11.9, 11.8, 11.7], "rev-vdW-DF2": [11.9, 11.8, 11.7, 11.7], "optB88-vdW": [11.7, 11.7, 11.6, 11.5], "HSE06-D3(BJ)": [11.9, 11.8, 11.7, 11.6], "ωB97M-V": [11.9, 11.8, 11.7, 11.6], "spread": [0.3, 0.2, 0.2, 0.2]}}, "log10_share_of_sites_taken_if_it_did_not_react": {"r²SCAN+rVV10": [-6.8, -6.7, -6.6, -6.6], "rev-vdW-DF2": [-6.7, -6.6, -6.6, -6.5], "optB88-vdW": [-6.5, -6.4, -6.4, -6.4], "HSE06-D3(BJ)": [-6.6, -6.6, -6.5, -6.5], "ωB97M-V": [-6.6, -6.6, -6.5, -6.5], "spread": [0.3, 0.3, 0.2, 0.2]}}, "reactions": [{"equation": "C₄H₁₂NOSi* + H₂ → C₄H₁₃NOSi + H*", "vibrations": "calculated", "over_its_transition_state_from_the_bound_molecule": {"log10_prefactor_per_second_at_250_C": 8.4, "arrhenius_activation_energy_eV_at_250_C": {"r²SCAN+rVV10": 1.75, "rev-vdW-DF2": 1.72, "optB88-vdW": 1.78, "HSE06-D3(BJ)": 1.62, "ωB97M-V": 1.79}, "log10_rate_constant_per_second": {"r²SCAN+rVV10": [-12.5, -8.5, -5.8, -3.8], "rev-vdW-DF2": [-12.1, -8.1, -5.5, -3.6], "optB88-vdW": [-12.9, -8.8, -6.0, -4.1], "HSE06-D3(BJ)": [-10.9, -7.2, -4.7, -2.9], "ωB97M-V": [-12.9, -8.8, -6.1, -4.1], "spread": [2.0, 1.6, 1.4, 1.2]}}, "log10_reverse_rate_constant_per_second": {"r²SCAN+rVV10": [8.9, 9.6, 10.1, 10.4], "rev-vdW-DF2": [8.9, 9.6, 10.1, 10.4], "optB88-vdW": [8.7, 9.4, 9.9, 10.3], "HSE06-D3(BJ)": [8.9, 9.6, 10.0, 10.4], "ωB97M-V": [8.7, 9.4, 9.9, 10.3], "spread": [0.2, 0.2, 0.2, 0.1]}, "desorption_of_its_by_product": {"log10_prefactor_per_second_at_250_C": 19.5, "arrhenius_activation_energy_eV_at_250_C": {"r²SCAN+rVV10": 0.79, "optB88-vdW": 1.03, "HSE06-D3(BJ)": 0.93, "ωB97M-V": 0.95}, "log10_rate_constant_per_second": {"r²SCAN+rVV10": [10.1, 11.9, "at once", "at once"], "rev-vdW-DF2": [12.4, "at once", "at once", "at once"], "optB88-vdW": [7.3, 9.6, 11.2, 12.3], "HSE06-D3(BJ)": [8.4, 10.6, 12.0, 13.0], "ωB97M-V": [8.1, 10.3, 11.8, 12.8], "spread": [5.1, null, null, null]}}, "log10_chance_that_a_colliding_molecule_reacts_before_it_leaves": {"r²SCAN+rVV10": [-24.5, -20.4, -17.6, -15.5], "rev-vdW-DF2": [-24.0, -20.0, -17.2, -15.3], "optB88-vdW": [-26.1, -20.7, -17.6, -15.6], "HSE06-D3(BJ)": [-23.3, -19.0, -16.4, -14.5], "ωB97M-V": [-25.4, -20.6, -17.7, -15.7], "spread": [2.8, 1.7, 1.3, 1.2]}, "log10_rate_per_site_per_second_if_it_were_the_only_reaction": {"r²SCAN+rVV10": [-19.3, -15.2, -12.4, -10.4], "rev-vdW-DF2": [-18.8, -14.8, -12.1, -10.1], "optB88-vdW": [-20.8, -15.4, -12.5, -10.4], "HSE06-D3(BJ)": [-18.1, -13.8, -11.2, -9.4], "ωB97M-V": [-20.2, -15.4, -12.6, -10.5], "spread": [2.7, 1.6, 1.4, 1.1]}}, {"equation": "C₄H₁₂NSi* + H₂ → C₄H₁₃NSi + H*", "note": "A constrained structure stands in for its transition state, so its rate is rough.", "vibrations": "calculated and estimated", "over_its_transition_state_from_the_bound_molecule": {"log10_prefactor_per_second_at_250_C": 8.8, "log10_rate_constant_per_second": {"r²SCAN+rVV10": [-20.8, -15.1, -11.3, -8.5], "rev-vdW-DF2": [-20.8, -15.2, -11.3, -8.5], "optB88-vdW": [-22.1, -16.2, -12.2, -9.3], "HSE06-D3(BJ)": [-20.7, -15.1, -11.3, -8.5], "ωB97M-V": [-22.5, -16.5, -12.5, -9.5], "spread": [1.8, 1.4, 1.2, 1.0]}}, "log10_rate_per_site_per_second_if_it_were_the_only_reaction": {"r²SCAN+rVV10": [-27.5, -21.8, -17.9, -15.1], "rev-vdW-DF2": [-27.5, -21.8, -17.9, -15.1], "optB88-vdW": [-28.5, -22.6, -18.6, -15.6], "HSE06-D3(BJ)": [-27.3, -21.7, -17.8, -15.0], "ωB97M-V": [-29.1, -23.1, -19.0, -16.0], "spread": [1.8, 1.4, 1.2, 1.0]}}]}, "notes_on_the_results": {"doubts": ["The layer is crowded, in that its weakest molecule gains 0.8 eV less than a lone one in r²SCAN+rVV10. Any one molecule's loss can relieve that, so a fast loss may only thin the layer."]}, "run_times": ["r²SCAN+rVV10 relaxation, with the learned potential PET-MAD choosing the steps, 9 runs (152 to 172 atoms): 111 to 369 s each on 16 vCPUs (AMD EPYC, Intel Xeon).", "r²SCAN+rVV10 single point, with a search for lower electronic states, 14 runs (152 to 172 atoms): 134 to 366 s each on 16 vCPUs (AMD EPYC, Intel Xeon).", "r²SCAN+rVV10 relaxation of a molecule in the DFT code, with the learned potential PET-MAD choosing the steps, 3 runs (2 to 20 atoms): 13 to 43 s each on 8 vCPUs (AMD EPYC).", "r²SCAN+rVV10 single point of a molecule in the DFT code, with a search for lower electronic states, 3 runs (2 to 20 atoms): 18 to 44 s each on 8 vCPUs (AMD EPYC).", "search for the step's paths with the learned potential PET-MAD and D3(BJ), 2 runs (172 atoms): 2,232 to 6,813 s each on 32 vCPUs (AMD EPYC, Intel Xeon).", "r²SCAN+rVV10 search for saddles and their ends in the DFT code, with the learned potential PET-MAD choosing the steps, 2 runs (172 atoms): 1,384 to 7,789 s each on 16 vCPUs (AMD EPYC).", "anneals by molecular dynamics, and relaxations with a learned potential, and not DFT, 2 runs (152 to 153 atoms): 21 to 52 s each on one shared H100.", "rev-vdW-DF2 single point of a molecule in the DFT code, with a search for lower electronic states, 3 runs (2 to 20 atoms): 10 to 49 s each on 8 vCPUs (AMD EPYC, Intel Xeon).", "optB88-vdW single point of a molecule in the DFT code, with a search for lower electronic states, 3 runs (2 to 20 atoms): 10 to 50 s each on 8 vCPUs (AMD EPYC, Intel Xeon).", "HSE06-D3(BJ) single point of a molecule in the DFT code, with a search for lower electronic states, 2 runs (2 to 19 atoms): 9 to 31 s each on 8 vCPUs (AMD EPYC).", "ωB97M-V single point of a molecule in the DFT code, with a search for lower electronic states, 2 runs (2 to 19 atoms): 25 to 100 s each on 8 vCPUs (AMD EPYC).", "HSE06-D3(BJ) single point of a molecule in the DFT code, with a search for lower electronic states (20 atoms): 10 s on one H200.", "ωB97M-V single point of a molecule in the DFT code, with a search for lower electronic states (20 atoms): 15 s on one H200.", "rev-vdW-DF2 single point, with a search for lower electronic states, 3 runs (153 to 172 atoms): 75 to 119 s each on 16 vCPUs (AMD EPYC).", "optB88-vdW single point, with a search for lower electronic states, 3 runs (153 to 172 atoms): 66 to 130 s each on 16 vCPUs (AMD EPYC, Intel Xeon).", "HSE06-D3(BJ) single point, with a search for lower electronic states, 2 runs (153 to 170 atoms): 20 to 27 s each on one H200.", "ωB97M-V single point, with a search for lower electronic states, 2 runs (153 to 170 atoms): 44 to 48 s each on one H200.", "rev-vdW-DF2 single points on 4 structures in the DFT code, with a search for lower electronic states (172 atoms): 518 s on 16 vCPUs (AMD EPYC).", "optB88-vdW single points on 4 structures in the DFT code, with a search for lower electronic states (172 atoms): 645 s on 16 vCPUs (Intel Xeon).", "HSE06-D3(BJ) single points on 4 structures in the DFT code, with a search for lower electronic states (172 atoms): 80 s on one H200.", "ωB97M-V single points on 4 structures in the DFT code, with a search for lower electronic states (172 atoms): 193 s on one H200.", "search for the lowest product with the learned potential PET-MAD and D3(BJ) (172 atoms): 621 s on 32 vCPUs (Intel Xeon).", "r²SCAN+rVV10 search near a path's top in the DFT code, with the learned potential PET-MAD choosing the steps, 2 runs (172 atoms): 963 to 1,054 s each on 16 vCPUs (AMD EPYC).", "HSE06-D3(BJ) single point, with a search for lower electronic states (172 atoms): 24 s on one H100.", "ωB97M-V single point, with a search for lower electronic states (172 atoms): 53 s on one H100.", "r²SCAN+rVV10 force constants by finite differences in the DFT code, 12 runs (152 to 172 atoms): 97 to 3,486 s each on 16 vCPUs (AMD EPYC, Intel Xeon).", "r²SCAN+rVV10 force constants by finite differences in the DFT code, 2 runs (2 to 20 atoms): 25 to 1,839 s each on 8 vCPUs (AMD EPYC, Intel Xeon)."]}